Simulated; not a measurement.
{"formula": "Ag3Au4Ge", "space_group": "I4/mmm", "property": "Bader charges", "method": {"name": "r²SCAN, with Bader's analysis of the density", "program": "our DFT code", "known_error": "In our tests on over 100 crystals, our DFT code's and VASP's mean charges of an element differed by 0.01 e in the median, and by about 0.3 e at most, in perchlorates, where our DFT code's match a calculation with all the electrons."}, "notes": ["A Bader charge is not an oxidation state: in a salt it's usually smaller, and in an alloy it also counts how the atoms share the space.", "Our own script averages the atoms' charges, and gives any maximum of the density on a bond between two like atoms of a non-metal or metalloid to those atoms.", "Electrons between the atoms, as in an electride, count as an atom's unless the density has a maximum there.", "The values leave out spin–orbit coupling."], "structure": {"cell": {"a": 4.197, "c": 15.866}, "sites": [["Ag", "2a", 0, 0, 0], ["Ag", "4e", 0, 0, 0.2487], ["Au", "8g", 0, 0.5, 0.124], ["Ge", "2b", 0, 0, 0.5]], "relaxed_in": "r²SCAN", "starting_structure": "a calculated one from the Alexandria database"}, "values": {"mean_charges_e": {"Ag": 0.22, "Au": -0.26, "Ge": 0.38}, "mean_basin_volumes_Å3": {"Ag": 15.8, "Au": 19.2, "Ge": 15.6}}, "ground_state": {"method": "r²SCAN", "program": "our DFT code", "energy_above_hull_meV_per_atom": 84, "magnetic_order": "none"}, "run_times": {"this_property": ["Our DFT code, r²SCAN single point with Bader charges (8 atoms, 800 k-points): 36 s on 4 vCPUs (Intel Xeon)."]}}